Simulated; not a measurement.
{"formula": "AgBiZnF6", "space_group": "P-31c", "property": "Bader charges", "method": {"name": "r²SCAN, with Bader's analysis of the density", "program": "our DFT code", "known_error": "In our tests on over 100 crystals, our DFT code's and VASP's mean charges of an element differed by 0.01 e in the median, and by about 0.3 e at most, in perchlorates, where our DFT code's match a calculation with all the electrons."}, "notes": ["A Bader charge is not an oxidation state: in a salt it's usually smaller, and in an alloy it also counts how the atoms share the space.", "Our own script averages the atoms' charges, and gives any maximum of the density on a bond between two like atoms of a non-metal or metalloid to those atoms.", "The values leave out spin–orbit coupling.", "The remaining notes are on the crystal's structure and ground state.", "r²SCAN puts Cu's and Ag's filled d levels too high, so such a compound's gap is typically 1 to 2 eV too narrow, and can close.", "With spin–orbit coupling a gap in r²SCAN is usually too narrow, so it needn't be nearer the real one than the gap without."], "values": {"mean_charges_e": {"Ag": 0.81, "Bi": 2.25, "Zn": 1.51, "F": -0.76}, "mean_basin_volumes_Å3": {"Ag": 20.8, "Bi": 18.4, "Zn": 8.7, "F": 15.0}}, "structure": {"cell": {"a": 5.835, "c": 9.334}, "sites": [["Ag", "2b", 0, 0, 0], ["Bi", "2c", "1/3", "2/3", 0.25], ["Zn", "2d", "2/3", "1/3", 0.25], ["F", "12i", 0.0307, 0.3795, 0.6336]], "relaxed_in": "r²SCAN", "starting_structure": "a calculated one from the Alexandria database"}, "ground_state": {"method": "r²SCAN", "program": "our DFT code", "energy_above_hull_meV_per_atom": 95, "magnetic_order": "none"}, "run_times": {"this_property": ["Our DFT code, r²SCAN single point with Bader charges (18 atoms, 196 k-points): 25 s on 4 vCPUs (AMD EPYC)."]}}